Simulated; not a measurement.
{"formula": "Nb6InSb", "space_group": "Pm-3", "property": "electric field gradients and quadrupole couplings", "method": {"name": "r²SCAN", "program": "dft", "known_error": "In our tests on 74 crystals, none a known magnet or with a U, 83 quadrupole couplings lay typically 10% from the measured ones, but small ones can be far off, and in four salts with nearly degenerate d orbitals Fe's Mössbauer splittings were mostly 1.6 to 3 times too large."}, "notes": ["The gradients are for atoms at rest. Vzz is the tensor's principal value of largest size. A coupling is the size of eQVzz/h, for the isotope's tabulated quadrupole moment Q (Stone, IAEA, INDC(NDS)-0833, 2021).", "Spin–orbit coupling is left out, which can move the gradients at and beside In and Sb. In our tests it moved some heavy elements' by next to nothing, and Bi's in Bi₂Se₃ by over half.", "The gradients are those of the magnetic state, whose order, uneven filling of the orbitals or slight distortion can give a site a gradient or an asymmetry that the structure's symmetry forbids. Where it makes a site's atoms differ, the largest is given. An NQR line leaves out the hyperfine field of that order, which would split it."], "caution": "The crystal's structure or ground state is in some doubt; see the notes after the results.", "structure": {"cell": {"a": 5.297}, "sites": [["Nb", "6f", 0.254, 0, 0.5], ["In", "1a", 0, 0, 0], ["Sb", "1b", 0.5, 0.5, 0.5]], "relaxed_in": "r²SCAN", "starting_structure": "a calculated one, made by putting other elements into a structure from the Materials Project or the Crystallography Open Database and relaxing it with the learned potential PET-OMat"}, "values": {"sites": {"Nb": {"Vzz_1e21_V_per_m2": 5.42, "asymmetry": 0.49, "Vzz_axis": "along ⟨100⟩ (towards a neighbouring Nb)", "isotope": "93Nb", "quadrupole_coupling_size_MHz": 41.9, "highest_NQR_line_MHz": 6.85}, "In": {"Vzz_1e21_V_per_m2": 0.0}, "Sb": {"Vzz_1e21_V_per_m2": 0.0}}}, "ground_state": {"method": "r²SCAN", "program": "dft", "energy_above_hull_meV_per_atom": 21, "magnetic_order": "ferromagnetic", "kind_of_order_is_decided_in_this_method": false}, "notes_on_the_results": {"notes": ["By Löwdin's projections, Nb's d orbitals hold 4.38 electrons, and dxy + dx²−y² − (dxz + dyz)/2 − dz² is −0.07, with z along the axis of Vzz. These counts move charge from anions to cations, so they compare only between sites with like neighbours, and to about 0.03 electron. A positive imbalance makes Vzz more positive, but uneven p orbitals, which aren't counted, often outweigh it.", "The remaining notes are on the crystal's structure and ground state.", "The magnetic order is undecided, since the lowest states are too close to rank with confidence. DFT often gives a metal weak moments that the real one lacks, so this one's may not be real."]}, "run_times": {"this_property": ["r²SCAN single point with electric field gradients, 2 runs (8 atoms, spin-polarised): 24 s (1,372 k-points) and 37 s (2,662 k-points) on 16 vCPUs (AMD EPYC).", "r²SCAN single point (8 atoms, 686 k-points, spin-polarised): 44 s on 4 vCPUs (AMD EPYC).", "Together these used 19 vCPU-minutes."]}}